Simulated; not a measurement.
{"series": "Films of Ta3Be2 (space group P4/mbm) with diffuse faces", "what_changes": "the face and the current's direction", "about": "These values are gathered from the members' own records, and the series may have further members that aren't given here. A pair of members is compared in the methods that have both. The methods disagree on it if two put it in opposite orders, each by more than any stated margin, and it's otherwise too close to tell if one is within that margin. Signs are counted likewise. A percentage is null where the mean size is within the margin. Agreement between methods doesn't show that they're right.", "quantities": [{"quantity": "the resistivity at 10 nm and 295 K, in µΩ cm", "methods_and_checks": ["Plane-wave PAW DFT, on perfect crystals, each at its functional's own 0 K lattice. Each film or square line is a flawless single crystal at 295 K, with the bulk's bands, and with walls that are assumed to scatter every electron diffusely. Grain boundaries, liners, surface states and confinement are left out, so the narrowest widths only show that model's limit. It's solved in the relaxation-time approximation, in which each state takes the transport time of the nearest patch of the Fermi surface in the bulk's full Boltzmann solution for scattering by phonons. A mean is over 192 evenly spread orientations, as for long grains in series. This model passed its lab check on elemental metals' films. With diffuse faces the main method differed from 16 measured rises in resistivity of thin single-crystal films, of 6 elemental metals and nearly all from one laboratory, by 39% on average (12 too low), where our limit for passing is 50%, and gave about half of the one magnet's. It differed from 12 less certain values by a factor of 1.5 on average. An earlier study of this model missed a stricter limit on more films. Lines are unchecked. No compound has a firm check. The indices count a conventional cell whose a, b and c are 6.50, 6.50 and 3.33 Å. In r²SCAN, PBEsol, RPBE and r²SCAN with spin–orbit coupling the program warned that its phonons hadn't converged with their meshes."], "members": [{"member": "(001), with the current along [100]", "r²SCAN": 44.3, "PBEsol": 46.0, "RPBE": 45.9, "r²SCAN with spin–orbit coupling": 50.3}, {"member": "(001), with the current at right angles to [100]", "r²SCAN": 44.3, "PBEsol": 46.0, "RPBE": 45.9, "r²SCAN with spin–orbit coupling": 50.3}, {"member": "(100), with the current along [001]", "r²SCAN": 23.9, "PBEsol": 25.3, "RPBE": 25.2, "r²SCAN with spin–orbit coupling": 25.2}, {"member": "(100), with the current at right angles to [001]", "r²SCAN": 44.9, "PBEsol": 47.1, "RPBE": 46.8, "r²SCAN with spin–orbit coupling": 50.5}, {"member": "(110), with the current along [001]", "r²SCAN": 23.7, "PBEsol": 25.1, "RPBE": 25.1, "r²SCAN with spin–orbit coupling": 25.1}, {"member": "(110), with the current at right angles to [001]", "r²SCAN": 42.0, "PBEsol": 43.8, "RPBE": 43.7, "r²SCAN with spin–orbit coupling": 47.8}, {"member": "(101), with the current along [010]", "r²SCAN": 44.8, "PBEsol": 46.7, "RPBE": 46.5, "r²SCAN with spin–orbit coupling": 50.7}, {"member": "(101), with the current at right angles to [010]", "r²SCAN": 40.6, "PBEsol": 42.4, "RPBE": 42.2, "r²SCAN with spin–orbit coupling": 45.6}, {"member": "(111), with the current along [10-1]", "r²SCAN": 40.4, "PBEsol": 42.3, "RPBE": 42.1, "r²SCAN with spin–orbit coupling": 45.4}, {"member": "(111), with the current at right angles to [10-1]", "r²SCAN": 41.6, "PBEsol": 43.4, "RPBE": 43.2, "r²SCAN with spin–orbit coupling": 46.9}], "agreement": {"margin": 0.4, "all methods": {"on_each_member's_sign": {"agree": 10, "disagree": 0}, "on_each_pair's_order": {"agree": 36, "disagree": 0, "too_close_to_tell": 9}}, "PBEsol against r²SCAN": {"on_each_member's_sign": {"agree": 10, "disagree": 0}, "on_each_pair's_order": {"agree": 40, "disagree": 0, "too_close_to_tell": 5}, "mean_difference": 1.76, "mean_absolute_difference_as_percent_of_the_mean_size": 4.5, "mean_absolute_difference_in_changes_between_members_as_percent_of_their_mean_size": 3.3}, "RPBE against r²SCAN": {"on_each_member's_sign": {"agree": 10, "disagree": 0}, "on_each_pair's_order": {"agree": 40, "disagree": 0, "too_close_to_tell": 5}, "mean_difference": 1.61, "mean_absolute_difference_as_percent_of_the_mean_size": 4.1, "mean_absolute_difference_in_changes_between_members_as_percent_of_their_mean_size": 2.3}, "r²SCAN with spin–orbit coupling against r²SCAN": {"on_each_member's_sign": {"agree": 10, "disagree": 0}, "on_each_pair's_order": {"agree": 36, "disagree": 0, "too_close_to_tell": 9}, "mean_difference": 4.73, "mean_absolute_difference_as_percent_of_the_mean_size": 12.1, "mean_absolute_difference_in_changes_between_members_as_percent_of_their_mean_size": 22.2}}}]}